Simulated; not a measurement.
{"formula": "Ni2Pd6Cu3", "space_group": "P-1", "property": "relaxed structure and formation energy", "method": {"name": "r²SCAN", "program": "dft", "known_error": "On magnetic metals in our tests, it missed measured formation enthalpies by 0.08 eV per atom and volumes by 2% on average. Its competing phases and elements may have used any of our builds. Put on one zero, their energies agreed within 0.13 meV per atom in nine of ten, but about one magnetic run in fifty ended in another state."}, "notes": ["A learned potential took the relaxation's first steps, and DFT finished it. No distortion of lower symmetry was looked for, except any that an order of spins or orbitals brings, so the crystal may be unstable against one.", "The hull is built from a list of measured and predicted phases of these elements, in the same method. Most of those were relaxed by a learned potential and then loosely by DFT, which in a few left the potential's cell as it was.", "In our tests the cohesive energies of 22 transition metals missed by 0.4 eV per atom on average, and a compound carries its elements' errors in proportion.", "The states at the Fermi level are averaged over about 0.1 eV.", "A label such as Pd1 counts that element's sites, in the structure's order.", "The formation energy is relative to ferromagnetic fcc Ni, fcc Pd (ferromagnetic in r²SCAN, unlike the real metal; the moments lower that metal by about 10 meV per Pd atom) and fcc Cu.", "Our list of phases has no other structure of this formula, so none was compared.", "r²SCAN can give a metal moments that are too large, or that the real one lacks, and can choose the wrong order."], "values": {"formation_energy_eV_per_atom": -0.032, "energy_above_hull_meV_per_atom": 43, "cohesive_energy_eV_per_atom": 4.18, "band_gap_eV": 0.0, "states_at_fermi_level_per_eV_per_atom": 0.58, "unenhanced_sommerfeld_coefficient_mJ_per_K2_per_mol_of_atoms": 1.38, "density_g_per_cm3": 10.65, "volume_Å3_per_atom": 13.42, "magnetic_order": "ferromagnetic", "kind_of_order_is_decided_in_this_method": true, "net_moment_μB_per_formula_unit": 3.01, "dimensions_of_bonding": 3, "is_polar": false, "nearest_neighbours_Å": {"Ni–Pd": 2.55, "Pd–Cu": 2.56}, "neighbours": {"Ni": "7 Pd at 2.55 to 2.70 Å, 4 Cu (2 at 2.67 and 2 at 2.71 Å) and 1 Ni at 2.68 Å [cuboctahedron]", "Pd1": "4 Cu at 2.56 to 2.74 Å, 3 Ni (1 at 2.60, 1 at 2.61 and 1 at 2.70 Å) and 5 Pd at 2.66 to 2.82 Å [cuboctahedron]", "Pd2": "2 Ni at 2.55 and 2.59 Å, 4 Cu (1 at 2.63, 2 at 2.65 and 1 at 2.74 Å) and 6 Pd at 2.65 to 2.82 Å [cuboctahedron]", "Pd3": "3 Cu (1 at 2.62 and 2 at 2.64 Å), 2 Ni at 2.64 and 2.69 Å and 7 Pd at 2.65 to 2.76 Å [cuboctahedron]", "Cu1": "6 Pd (2 at 2.63 and 4 at 2.64 Å), 2 Cu at 2.65 Å and 4 Ni at 2.67 Å [cuboctahedron]", "Cu2": "8 Pd at 2.56 to 2.74 Å, 2 Cu at 2.61 and 2.65 Å and 2 Ni at 2.71 Å [cuboctahedron]"}, "lowest_mixture_of_other_formulas": [{"formula": "PdCu", "space_group": "Pm-3m", "share_of_atoms": 0.545, "formation_energy_eV_per_atom": -0.124, "structure_is_from": "the Materials Project"}, {"formula": "NiPd3", "space_group": "P4/mmm", "share_of_atoms": 0.364, "formation_energy_eV_per_atom": -0.023, "structure_is_by_analogy": true}, {"formula": "Ni", "share_of_atoms": 0.091}], "energy_above_that_mixture_meV_per_atom": 43}, "structure": {"cell": {"a": 4.616, "b": 5.972, "c": 6.018, "alpha": 107.58, "beta": 105.37, "gamma": 98.66}, "sites": [["Ni", "2i", 0.4546, 0.0912, 0.8189], ["Pd", "2i", 0.1064, 0.8321, 0.3654], ["Pd", "2i", 0.1889, 0.6533, 0.7326], ["Pd", "2i", 0.2787, 0.4541, 0.0965], ["Cu", "1a", 0, 0, 0], ["Cu", "2i", 0.3618, 0.2761, 0.454]], "relaxed_in": "r²SCAN", "before_relaxation": {"source": "a calculated one from the Alexandria database", "space_group": "P-1", "cell": {"a": 4.663, "b": 6.004, "c": 6.083, "alpha": 107.41, "beta": 105.34, "gamma": 98.27}, "sites": [["Ni", "2i", 0.4567, 0.0879, 0.8234], ["Pd", "2i", 0.1039, 0.8311, 0.3632], ["Pd", "2i", 0.1856, 0.6514, 0.7302], ["Pd", "2i", 0.2784, 0.4525, 0.0952], ["Cu", "1a", 0, 0, 0], ["Cu", "2i", 0.3646, 0.2746, 0.4568]]}}, "run_times": {"relaxation_and_ground_state": ["The learned potential PET-OMat, first guess at the structure, which DFT may not use (11 atoms): 9 s on 4 vCPUs (AMD EPYC).", "r²SCAN single point (11 atoms, 80 k-points, spin-polarised): 87 s on 4 vCPUs (Intel Xeon).", "r²SCAN single point, 28 runs: from 14 s (11 atoms, 240 k-points, spin-polarised, light settings) to 9.9 min (44 atoms, 192 k-points, spin-polarised) on 16 vCPUs, summing to 41 min.", "r²SCAN relaxation, 2 runs (spin-polarised, 5 steps): 69 s (11 atoms, 288 k-points) and 4.2 min (22 atoms, 384 k-points) on 16 vCPUs (Intel Xeon).", "r²SCAN single point with band energies, 2 runs (11 atoms, 768 k-points, bands at 402 k-points, spin-polarised): 67 to 86 s each on 16 vCPUs (AMD EPYC).", "Together these used 13 vCPU-hours."]}}